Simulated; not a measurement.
{"formula": "MgV2O6", "space_group": "C2/m", "property": "infrared spectrum", "method": {"name": "r²SCAN, from the harmonic vibrations at Γ and the Born charges", "program": "dft", "known_error": "In our tests of r²SCAN on 200 measured infrared and Raman lines of 41 crystals, half of the frequencies were within 1.6% and nine in ten within 7%, soft ones worst, but no intensity was compared with a measurement."}, "notes": ["By symmetry, the optical modes are 8Ag + 4Bg, seen in Raman spectra alone; and 4Au + 8Bu, seen in infrared spectra alone.", "Only a few kinds of bond are examined in naming a mode's motion, so it may also stretch others.", "The lines are at their harmonic, transverse frequencies. Stability away from Γ wasn't calculated. Intensities are areas, averaged over directions and for a mole of the formula as it's written. A relative one has the largest as 100, and is null where symmetry forbids the line. Brackets give the direction of the field that is absorbed. Only the main shares of the kinetic energy are given.", "The remaining notes are on the crystal's structure and ground state.", "A crystal with this formula and space group has been made, but this one began from another, predicted structure, and needn't have the same arrangement of atoms.", "In our tests on thirteen oxides of pentavalent V, the gap in r²SCAN was from 13% narrower than the measured one to 30% wider, and more often wider."], "caution": "The crystal's structure or ground state is in some doubt; see the notes after the results.", "values": {"infrared_active_lines": 12, "strongest_line_cm-1": 562, "its_intensity_km_per_mol": 3518, "total_intensity_km_per_mol": 9202, "highest_polar_longitudinal_frequency_cm-1": 1068, "lines": [{"frequency_cm-1": 109, "symmetry": "Ag", "relative_intensity": null, "raman_active": true, "kinetic_energy": "O 68%, V 32%"}, {"frequency_cm-1": 168, "symmetry": "Au (∥ b)", "relative_intensity": 0, "raman_active": false, "kinetic_energy": "Mg 79%"}, {"frequency_cm-1": 172, "symmetry": "Ag", "relative_intensity": null, "raman_active": true, "kinetic_energy": "O 95%"}, {"frequency_cm-1": 177, "symmetry": "Bg", "relative_intensity": null, "raman_active": true, "kinetic_energy": "V 62%, O 38%"}, {"frequency_cm-1": 189, "symmetry": "Bu (⊥ b)", "relative_intensity": 2, "raman_active": false, "kinetic_energy": "O 85%"}, {"frequency_cm-1": 219, "symmetry": "Bu (⊥ b)", "relative_intensity": 22, "raman_active": false, "kinetic_energy": "Mg 74%, O 25%"}, {"frequency_cm-1": 252, "symmetry": "Ag", "relative_intensity": null, "raman_active": true, "kinetic_energy": "O 52%, V 48%"}, {"frequency_cm-1": 263, "symmetry": "Bg", "relative_intensity": null, "raman_active": true, "kinetic_energy": "O 99%"}, {"frequency_cm-1": 272, "symmetry": "Au (∥ b)", "relative_intensity": 8, "raman_active": false, "kinetic_energy": "O 81%, V 18%"}, {"frequency_cm-1": 295, "symmetry": "Bg", "relative_intensity": null, "raman_active": true, "kinetic_energy": "O 67%, V 33%"}, {"frequency_cm-1": 296, "symmetry": "Au (∥ b)", "relative_intensity": 23, "raman_active": false, "kinetic_energy": "O 85%"}, {"frequency_cm-1": 320, "symmetry": "Bu (⊥ b)", "relative_intensity": 3, "raman_active": false, "kinetic_energy": "O 56%, Mg 34%"}, {"frequency_cm-1": 333, "symmetry": "Ag", "relative_intensity": null, "raman_active": true, "kinetic_energy": "O 72%, V 28%"}, {"frequency_cm-1": 395, "symmetry": "Bu (⊥ b)", "relative_intensity": 3, "raman_active": false, "kinetic_energy": "O 77%"}, {"frequency_cm-1": 425, "symmetry": "Bu (⊥ b)", "relative_intensity": 9, "raman_active": false, "kinetic_energy": "O 52%, Mg 38%"}, {"frequency_cm-1": 441, "symmetry": "Ag", "relative_intensity": null, "raman_active": true, "kinetic_energy": "O 66%, V 34%"}, {"frequency_cm-1": 544, "symmetry": "Ag", "relative_intensity": null, "raman_active": true, "kinetic_energy": "O 96%"}, {"frequency_cm-1": 562, "symmetry": "Au (∥ b)", "relative_intensity": 100, "raman_active": false, "kinetic_energy": "O 83%, V 17%", "motion": "stretches V–O"}, {"frequency_cm-1": 581, "symmetry": "Bu (⊥ b)", "relative_intensity": 12, "raman_active": false, "kinetic_energy": "O 65%, V 28%"}, {"frequency_cm-1": 776, "symmetry": "Bg", "relative_intensity": null, "raman_active": true, "kinetic_energy": "O 96%", "motion": "stretches V–O"}, {"frequency_cm-1": 836, "symmetry": "Bu (⊥ b)", "relative_intensity": 44, "raman_active": false, "kinetic_energy": "O 77%, V 22%", "motion": "stretches V–O"}, {"frequency_cm-1": 875, "symmetry": "Ag", "relative_intensity": null, "raman_active": true, "kinetic_energy": "O 71%, V 29%", "motion": "stretches V–O"}, {"frequency_cm-1": 981, "symmetry": "Bu (⊥ b)", "relative_intensity": 35, "raman_active": false, "kinetic_energy": "O 77%, V 23%", "motion": "stretches V–O"}, {"frequency_cm-1": 1013, "symmetry": "Ag", "relative_intensity": null, "raman_active": true, "kinetic_energy": "O 80%, V 20%", "motion": "stretches V–O"}]}, "structure": {"cell": {"a": 9.733, "b": 3.46, "c": 6.996, "beta": 98.61}, "sites": [["Mg", "2a", 0, 0, 0], ["V", "4i", 0.2523, 0, 0.6903], ["O", "4i", 0.1035, 0, 0.7694], ["O", "4i", 0.2217, 0, 0.392], ["O", "4i", 0.3791, 0, 0.8815]], "relaxed_in": "r²SCAN", "starting_structure": "a calculated one from the Alexandria database"}, "ground_state": {"method": "r²SCAN", "program": "dft", "energy_above_hull_meV_per_atom": 19, "magnetic_order": "none"}, "notes_on_the_results": {"notes": ["The Born charges, as means over directions and each element's atoms, are 2.78 for Mg, 4.22 for V and −1.87 for O. A line's dipole needn't follow from the mean Born charges, since their principal values run from 2.18 to 3.18 for Mg, from 2.97 to 5.88 for V and from −4.82 to −0.42 for O.", "The remaining notes are on the crystal's structure and ground state.", "The crystal lies 19 meV per atom above another structure of this formula, one built by analogy with a form of NiV₂O₆, in space group C2/c.", "Another structure of this formula, a measured one (COD 1522587) in space group C2/m too but 13% smaller in volume, lies 6 meV per atom below the crystal."]}, "run_times": {"this_property": ["r²SCAN DFPT Γ-point phonons, permittivity and Born charges with their ground state (9 atoms, 80 k-points, further k-points of its own for the field's response): 15 s on 16 vCPUs (AMD EPYC)."]}}